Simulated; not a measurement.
{"formula": "EuIrGe3", "space_group": "I4mm", "property": "the elastic constants, and the bulk, shear and Young's moduli, in HSE06+D3", "method": {"name": "small strains in HSE06, starting from the crystal as relaxed in HSE06+D3", "program": "dft", "run_in": "HSE06+D3", "in_general": "The crystal is relaxed in HSE06, with D3 dispersion if its ground state is in HSE06+D3 or has layers, chains or molecules, and strained slightly along each independent direction, in its magnetic order. Each cell's atoms are relaxed on a coarse k-mesh, and r²SCAN's change of stress on a fine one corrects for that, except in magnetic, correlated or nearly gapless insulators. The moduli are Hill's means at 0 K. The DFT code relaxes the crystal and each strained cell's atoms, and gives the stresses. Our own scripts combine them and fit the constants.", "caveats": ["Those differ slightly, which adds to the error of any difference between the runs, and can by itself fail a check."]}, "structure": {"cell": {"a": 4.363, "c": 9.919}, "sites": [["Eu", "2a", 0, 0, 0], ["Ir", "2a", 0, 0, 0.3494], ["Ge", "2a", 0, 0, 0.587], ["Ge", "4b", 0, 0.5, 0.2436]], "relaxed_in": "HSE06+D3", "starting_structure": "a calculated one from the Materials Project"}, "values": {"bulk_modulus_in_HSE06+D3_in_GPa": 113, "shear_modulus_in_HSE06+D3_in_GPa": 51, "Young's_modulus_in_HSE06+D3_in_GPa": 134}, "notes_on_the_results": {"notes": ["The DFT code strained the relaxed crystal in HSE06+D3. Its largest moment is 6.87 μB. Its stresses are corrected for a coarse k-mesh by runs of r²SCAN+rVV10. r²SCAN+rVV10 has next to no gap there, so a second coarse mesh checks that correction.", "Elastic constants in GPa (atoms relaxed under strains of about 2%, x along a and y in the plane of a and b): C₁₁ = 183, C₁₂ = 60.2, C₁₃ = 84.4, C₃₃ = 193, C₄₄ = 48.4, C₆₆ = 51.5.", "A polycrystal, by Hill's mean: bulk modulus 113 GPa, shear modulus 51.3 GPa, Young's modulus 134 GPa, Poisson's ratio 0.30.", "With 243 k-points on the coarse mesh in place of 147, the bulk and shear moduli are 113 and 53.7 GPa, and single strains' stiffnesses move by up to 9%.", "Held at HSE06+D3's lattice and not its own, and with its atoms relaxed, r²SCAN+rVV10 gives a bulk modulus of 122 GPa and a shear modulus of 52.7 GPa."], "on_the_method": {"caveats": ["The DFT code strained the relaxed crystal in HSE06+D3. Its largest moment is 6.87 μB. Its stresses are corrected for a coarse k-mesh by runs of r²SCAN+rVV10.", "With 243 k-points on the coarse mesh in place of 147, the bulk and shear moduli are 113 and 53.7 GPa, and single strains' stiffnesses move by up to 9%."]}}, "run_times": {"this_calculation": ["r²SCAN+rVV10 relaxation in a fixed cell for the elastic constants, 5 runs (5 atoms, 16×16×16 k-mesh, spin-polarised): from 4.5 min (4 steps) to 17 min (5 steps) on 16 vCPUs, summing to 49 min.", "HSE06+D3 relaxation in a fixed cell for the elastic constants, 5 runs (5 atoms, 147 k-points, spin-polarised): from 4.6 min to 5.0 h (both of those: 5 steps) on 16 vCPUs, summing to 5.5 h.", "r²SCAN+rVV10 single point for the elastic constants, 9 runs (5 atoms, spin-polarised): from 8 s (147 k-points) to 15 s (243 k-points) on 4 vCPUs (AMD EPYC), summing to 1.8 min.", "r²SCAN+rVV10 single point for the elastic constants, 5 runs (5 atoms, 16×16×16 k-mesh, spin-polarised): 87 s to 3.7 min each on 16 vCPUs, summing to 12 min.", "HSE06+D3 single point for the elastic constants, 4 runs (5 atoms, 243 k-points, spin-polarised): 3.1 to 4.3 min each on 16 vCPUs, summing to 16 min.", "Together these used 109 vCPU-hours."]}}